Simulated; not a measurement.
{"formula": "Ca2AgZn2P3", "space_group": "P6_3/mmc", "property": "electric field gradients and quadrupole couplings", "method": {"name": "r²SCAN", "program": "dft", "known_error": "In our tests on 74 crystals, 83 quadrupole couplings of various elements lay typically 10% from the measured ones, and within 25% four times in five, though small ones can be far off."}, "notes": ["The gradients are for atoms at rest. Vzz is the tensor's principal value of largest size. A coupling is the size of eQVzz/h, for the isotope's tabulated quadrupole moment Q (Stone, IAEA, INDC(NDS)-0833, 2021). A site's number counts its element's sites in the structure's order."], "caution": "Some of these results are doubtful; see the notes after them.", "values": {"sites": {"Ca": {"Vzz_1e21_V_per_m2": -0.08, "asymmetry": 0.0, "isotope": "43Ca", "quadrupole_coupling_size_MHz": 0.076, "highest_NQR_line_MHz": 0.016}, "Ag": {"Vzz_1e21_V_per_m2": 25.3, "asymmetry": 0.0}, "Zn": {"Vzz_1e21_V_per_m2": -0.63, "asymmetry": 0.0, "Vzz_axis": "along c (towards a neighbouring P)", "isotope": "67Zn", "quadrupole_coupling_size_MHz": 1.85, "highest_NQR_line_MHz": 0.556}, "P1": {"Vzz_1e21_V_per_m2": -2.04, "asymmetry": 0.0}, "P2": {"Vzz_1e21_V_per_m2": -1.95, "asymmetry": 0.0}}}, "structure": {"cell": {"a": 4.161, "c": 21.27}, "sites": [["Ca", "4e", 0, 0, 0.1566], ["Ag", "2c", "1/3", "2/3", 0.25], ["Zn", "4f", "1/3", "2/3", 0.5426], ["P", "2d", "1/3", "2/3", 0.75], ["P", "4f", "1/3", "2/3", 0.0742]], "relaxed_in": "r²SCAN", "starting_structure": "a calculated one, made by putting other elements into a structure from the Materials Project or the Crystallography Open Database and relaxing it with the learned potential PET-OMat"}, "ground_state": {"method": "r²SCAN", "program": "dft", "energy_above_hull_meV_per_atom": 39, "magnetic_order": "none"}, "notes_on_the_results": {"notes": ["At Ca, Ag, P1 and P2, a coarser mesh of k-points may change the gradient by up to a quarter, or by 0.04 × 10²¹ V/m² where it is small.", "The remaining notes are on the crystal's structure and ground state.", "The ground state's bands, in r²SCAN, touch or overlap only slightly, and that functional can close a real gap."]}, "run_times": {"this_property": ["r²SCAN single point with electric field gradients, 2 runs (16 atoms): 8 s (432 k-points) and 10 s (675 k-points) on 16 vCPUs (AMD EPYC)."]}}